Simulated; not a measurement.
{"formula": "Zr2PdGa8", "space_group": "P4/mmm", "property": "electric field gradients and quadrupole couplings", "method": {"name": "r²SCAN", "program": "our DFT code", "known_error": "In our tests on 74 crystals, 83 quadrupole couplings of various elements lay typically 10% from the measured ones, and within 25% four times in five, though small ones can be far off."}, "notes": ["The gradients are for atoms at rest. Vzz is the tensor's principal value of largest size. A coupling is the size of eQVzz/h, for the isotope's tabulated quadrupole moment Q (Stone, IAEA, INDC(NDS)-0833, 2021). A site's number counts its element's sites in the structure's order.", "The gradient at Pd is what is left of large parts that cancel. In our repeats of gradients over 0.3 × 10²¹ V/m² that passed our other checks, our DFT code's and VASP's sizes differed by over a quarter at 3 of 36 sites of Pd and 12 of 55 of Pt."], "caution": "Some of these results are doubtful; see the notes after them.", "structure": {"cell": {"a": 4.203, "c": 10.69}, "sites": [["Zr", "2g", 0, 0, 0.3173], ["Pd", "1a", 0, 0, 0], ["Ga", "2e", 0, 0.5, 0.5], ["Ga", "2h", 0.5, 0.5, 0.3105], ["Ga", "4i", 0, 0.5, 0.1321]], "relaxed_in": "r²SCAN", "starting_structure": "a calculated one from the Alexandria database"}, "values": {"sites": {"Zr": {"Vzz_1e21_V_per_m2": -2.43, "asymmetry": 0.0, "isotope": "91Zr", "quadrupole_coupling_size_MHz": 10.3, "highest_NQR_line_MHz": 3.1}, "Pd": {"Vzz_1e21_V_per_m2": 2.24, "asymmetry": 0.0, "isotope": "105Pd", "quadrupole_coupling_size_MHz": 35.8, "highest_NQR_line_MHz": 10.7}, "Ga1": {"Vzz_1e21_V_per_m2": 9.0, "asymmetry": 0.03, "Vzz_axis": "at right angles to c", "isotope": "69Ga", "quadrupole_coupling_size_MHz": 37.2, "highest_NQR_line_MHz": 18.6}, "Ga2": {"Vzz_1e21_V_per_m2": 4.78, "asymmetry": 0.0, "Vzz_axis": "along c", "isotope": "69Ga", "quadrupole_coupling_size_MHz": 19.7, "highest_NQR_line_MHz": 9.87}, "Ga3": {"Vzz_1e21_V_per_m2": 9.31, "asymmetry": 0.44, "Vzz_axis": "at right angles to c", "isotope": "69Ga", "quadrupole_coupling_size_MHz": 38.5, "highest_NQR_line_MHz": 19.9}}}, "ground_state": {"method": "r²SCAN", "program": "our DFT code", "energy_above_hull_meV_per_atom": 47, "magnetic_order": "none"}, "notes_on_the_results": {"notes": ["By Löwdin's projections, Ga1's p orbital along the axis of Vzz holds 0.56 electrons, and the two across it 0.75 each on average; Ga2's p orbital along the axis of Vzz holds 0.64 electrons, and the two across it 0.75 each on average; Ga3's p orbital along the axis of Vzz holds 0.56 electrons, and the two across it 0.76 each on average. These counts move charge from anions to cations, so they compare only between sites with like neighbours, and to about 0.03 electron. In our tests an imbalance of under 0.2 electron followed the gradient poorly.", "At Zr and Pd, a coarser mesh of k-points may change the gradient by up to a quarter, or by 0.04 × 10²¹ V/m² where it is small."]}, "run_times": {"this_property": ["Our DFT code, r²SCAN single point with electric field gradients (11 atoms, 968 k-points): 12 s on 16 vCPUs (AMD EPYC).", "Our DFT code, r²SCAN single point with electric field gradients (11 atoms, 486 k-points): 20 s on 4 vCPUs (AMD EPYC).", "Our DFT code, r²SCAN single point (11 atoms, 486 k-points): 28 s on 4 vCPUs (AMD EPYC).", "Together these used 6.4 vCPU-minutes."]}}